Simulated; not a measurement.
{"formula": "SiC", "space_group": "F-43m", "property": "relaxed structure and ground state", "method": {"name": "r²SCAN-L", "program": "VASP 6.6.1", "in_general": "The crystal is relaxed with density functional theory in VASP, a plane-wave PAW code, using r²SCAN-L, a meta-GGA functional that takes the density's Laplacian in place of the orbitals' kinetic energy, with spin. DFT starts from a learned potential's guess (PET-MAD or PET-OMat) where that lies near the starting structure, and from the starting structure too where the guess goes far. A few collinear magnetic orders are tried wherever a moment survives, and the relaxation keeps the starting symmetry unless such an order lowers it. All this is at 0 K, for perfectly ordered crystals, without zero-point energy, spin–orbit coupling, a Hubbard U or long-range dispersion forces. VASP gives the energies, forces and stresses, and our own optimiser moves the atoms and the cell, with the stress corrected for the finite cutoff. With moments it converges badly in VASP at these settings. In our tests on 16 small magnets a tenth of its runs failed, and only four crystals had a result after four or more hours on 16 CPUs. Four elements that it doesn't take here converged in it to energies that seem too low by over 0.1 eV per atom, and a compound could do the same.", "caveats": ["In our tests this functional took one or more elements, which it isn't run on, to energies that seem too low by over 0.1 eV per atom. A compound could do the same."]}, "structure": {"cell": {"a": 4.356}, "sites": [["Si", "4a", 0, 0, 0], ["C", "4c", 0.25, 0.25, 0.25]], "relaxed_in": "r²SCAN-L", "starting_structure": "a measured one from the Crystallography Open Database", "before_relaxation": {"space_group": "F-43m", "cell": {"a": 4.358}, "sites": [["Si", "4a", 0, 0, 0], ["C", "4c", 0.25, 0.25, 0.25]]}}, "values": {"volume_Å3_per_atom": 10.33, "density_g_per_cm3": 3.22, "formation_energy_eV_per_atom": -0.235, "band_gap_eV": 1.66, "least_direct_gap_eV": 4.83, "magnetic_order": "none"}, "measured": ["Measured at an unlisted temperature: a = 4.358 Å (Burdick and Owen, Journal of the American Chemical Society, 1918; COD 1011031). Cells that old were often given in kX units, and so may be 0.2% too short. The relaxed volume is 0.1% smaller."], "notes_on_the_results": {"notes": ["Relaxed SiC: space group F-43m, 2 atoms in the primitive cell, 10.33 Å³ per atom, 3.22 g/cm³", "Neighbours: Si has 4 C at 1.89 Å [SiC₄ tetrahedron]. C has 4 Si at 1.89 Å. The shortest Si–Si distance is 3.08 Å.", "Formation energy: −0.235 eV per atom, from Si (space group Fd-3m) and graphite (space group P6_3/mmc).", "Magnetism: no moments survive from a start with parallel spins.", "Band gap (r²SCAN-L): 1.66 eV, indirect, from Γ to X. The least direct gap is 4.83 eV, at X."]}, "run_times": {"this_calculation": ["VASP, r²SCAN-L single point, 2 runs (2 atoms): 12 s (10×10×10 k-mesh) and 17 s (6×6×6 k-mesh, spin-polarised, light settings) on 4 vCPUs (Intel Xeon).", "The learned potential PET-OMat, finite-difference Hessian to precondition DFT's relaxation (2 atoms): 8 s on 4 vCPUs (AMD EPYC).", "VASP, r²SCAN-L relaxation (2 atoms, 6×6×6 k-mesh, 3 steps): 20 s on 4 vCPUs (Intel Xeon).", "VASP, r²SCAN-L single point with band energies (2 atoms, 432 k-points, bands at 157 k-points): 64 s on 4 vCPUs (Intel Xeon).", "Together these used 8.1 vCPU-minutes."]}}